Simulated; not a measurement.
{"material": "amorphous Zr₈₆Ba₁₄ oxide", "family": "optical oxide films and glasses", "design": {"base": "Zr", "second": "Ba", "second_percent": 14, "third": null, "third_percent": 0, "fourth": null, "fourth_percent": 0}, "nominal_atomic_percent": {"Ba": 4.9, "O": 65.03, "Zr": 30.07}, "method": "The learned potential PET-MAD-S 1.6 cooled 6 melts of about 100 atoms (starting temperature 3800 to 4300 K) at 84 to 250 K/ps, with its pressure corrected to DFT's, to 45% of their starting temperature, and then to 300 K in a few ps. r²SCAN+rVV10 then relaxed each glass's atoms and volume at 0 K. Springs kept the hot anions from pairing. So fast a quench leaves more disorder than a real glass has, and the composition may really crystallise or unmix. VASP then calculated the cells in r²SCAN+rVV10 at one k-point, without spin. A cell counts as relaxed if no force is over 0.15 eV/Å. A learned potential proposes how the ions follow a strain or a field, and directions in which it slides are pinned. That can leave one cell's modulus a fifth too high. The moduli are Voigt's averages, an upper bound. Neighbours are counted within 1.32 times the cation's usual distance to its three nearest anions, and their means are over the cations. The mean bond length averages each kind of bond's median. The formation energy is from the elements' crystals and molecules, whose runs had their own cutoff and k-meshes, with no correction. The electrons' responses are plain r²SCAN's. The spectrum is of independent electrons on a finer mesh, with the empty bands raised by HSE06's shift. Tauc's line is fitted where α is 30,000 to 200,000 per cm, and no gap is given where it ends well below the cells' lowest transitions. The index is at 633 nm, from ε∞ in a finite field, with that spectrum's dispersion.", "check_against_measurements": {"summary": "Against measurements on dense films and bulk glasses of oxides and oxynitrides, this method's mean error, and its root-mean-square error in a change, were: density 1% low and 5% (45 cases); Young's modulus 18% low and 21% (29 cases); index 1% high and 3% (34 cases); dielectric constant κ 3% low and 37% (76 cases); Tauc gap 13% low and 23% (31 cases, and 1 with no value). Over amorphous materials of all sorts, they were 1% high and 2% for 50 bond lengths, and 1% high and 13% for 53 coordination numbers. No formation energy or thermal conductivity was compared.", "properties": {"density": {"bar": "met", "least_change_taken_as_resolved": "12%"}, "Young's modulus": {"bar": "missed, with an error in a change of 21% (23% among films), against a bar of 11% and 64% for predicting no change", "least_change_taken_as_resolved": "26%"}, "refractive index": {"bar": "missed, with an error in a change of 4.1% among films, against a bar of 3.5% and 19% for predicting no change", "least_change_taken_as_resolved": "7%"}, "dielectric constant κ": {"bar": "missed, with an error in a change of 37% (45% among films), against a bar of 15% and 90% for predicting no change", "least_change_taken_as_resolved": "57%"}, "Tauc gap": {"bar": "missed, with an error in a change of 23%, against a bar of 9% and 39% for predicting no change", "least_change_taken_as_resolved": "26%"}, "mean bond length": {"bar": "missed, with an error in a change of 2.7% among films, against a bar of 2% and 22% for predicting no change", "least_change_taken_as_resolved": "4%"}, "mean coordination number": {"bar": "missed, with an error in a change of 13% (15% among films), against a bar of 10% and 69% for predicting no change", "least_change_taken_as_resolved": "17%"}}}, "known_limit": "In the comparison with measurements, five of nine films with much La or Zr had a calculated κ of 1.6 to 1.8 times the measured one, though two of LaLuO₃ had a third too little. So a rise in κ that comes from adding either may not be real.", "density_g_per_cm3": {"mean": 5.377, "standard_error": 0.038, "cells": 6}, "youngs_modulus_gpa": {"mean": 110.766, "standard_error": 5.009, "cells": 6}, "refractive_index": {"mean": 2.103, "standard_error": 0.006, "cells": 4}, "static_dielectric_constant": {"mean": 20.111, "standard_error": 0.886, "cells": 4}, "tauc_gap_ev": {"mean": 5.095, "standard_error": 0.021, "cells": 4}, "mean_coordination": {"mean": 6.571, "standard_error": 0.05, "cells": 6}, "mean_bond_length_angstrom": {"mean": 2.242, "standard_error": 0.009, "cells": 6}, "formation_energy_ev_per_atom": {"mean": -3.617, "standard_error": 0.006, "cells": 6}, "reuss_lower_bound_on_youngs_modulus_gpa": 97.386, "neighbours": {"Ba": {"O": {"number": 8.033, "median_distance_angstrom": 2.809}}, "O": {"Ba": {"number": 0.618, "median_distance_angstrom": 2.809}, "Zr": {"number": 2.921, "median_distance_angstrom": 2.123}}, "Zr": {"O": {"number": 6.328, "median_distance_angstrom": 2.123}}}, "spectrum": {"note": "Near and below the gap it includes the defect states that so fast a quench leaves.", "photon_energy_ev": [4.1, 4.6, 5.1, 5.6, 6.1, 6.6, 7.1, 7.6, 8.1], "epsilon_2": [0.0, 0.0, 0.038, 0.447, 1.576, 3.218, 4.606, 5.377, 5.549]}, "notes_on_the_results": {"remarks": ["1 of the 6 melts showed Bragg peaks at first, and ended amorphous only when cooled again, faster.", "HSE06's highest filled and lowest empty levels at Γ, which may be a defect's, lie 4.75, 4.93, 4.95, 4.96 eV apart in the cells. It puts the six levels on each side of the gap 1.10 eV further apart, on average, than r²SCAN does.", "Tauc's line is fitted to the cells' mean r²SCAN spectrum of independent electrons, raised by that much, where α is 30,000 to 200,000 cm⁻¹. α first reaches 10,000 cm⁻¹ at 5.30 eV and 100,000 cm⁻¹ at 5.85 eV.", "The cells' own indices are 2.114, 2.106, 2.107, 2.085, and those cells' mean density is 5.365 g/cm³."]}, "run_times": ["melt and quench on the learned potential PET-MAD-S 1.6 (with VASP's single points, to correct its pressure), 6 runs (100 atoms): 6,893 to 9,572 s each on 4 vCPUs (AMD EPYC).", "r²SCAN+rVV10 relaxation in VASP, 6 runs (100 atoms): 499 to 1,782 s each on 16 vCPUs (AMD EPYC, Intel Xeon).", "r²SCAN response to a field in VASP, 4 runs (100 atoms): 2,484 to 2,811 s each on 16 vCPUs (AMD EPYC).", "r²SCAN+rVV10 force constants in VASP, 4 runs (100 atoms): 544 to 877 s each on 16 vCPUs (AMD EPYC, Intel Xeon).", "r²SCAN+rVV10 elastic constants in VASP, 6 runs (100 atoms): 800 to 1,461 s each on 16 vCPUs (AMD EPYC, Intel Xeon).", "HSE06 levels in VASP, 4 runs (100 atoms): 276 to 502 s each on 16 vCPUs (AMD EPYC, Intel Xeon).", "r²SCAN optical spectrum in VASP, 4 runs (100 atoms): 848 to 1,256 s each on 16 vCPUs (AMD EPYC)."]}